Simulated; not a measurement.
{"material": "amorphous SiO₂/largely crystalline HfO₂ with an oxide layer of Ac", "family": "dipole layers between amorphous silica and largely crystalline hafnia", "design": {"dopant": "Ac", "codopant": null, "share": 50}, "added_cations_1e14_per_cm2": {"Ac": 7.26}, "method": "Learned potentials made this structure. NEP89 quenched the two films, and PET-MAD relaxed them, and then, with every mass set to 25 u, melted the middle of the stack at 5000 K, held it at 3200 K for 4.5 ps, cooled it to 1400 K in 9 ps and then to 100 K, and relaxed it. r²SCAN at 500 eV (PAW, Γ point, dipole correction) then relaxed it for up to 12 steps, towards 0.12 eV/Å. Atoms tagged 0 stayed where the potentials put them, and those tagged 2 moved as one body. The undoped stacks' and crystalline oxides' values were calculated beforehand in the DFT code, with the same PAW files. A threshold shift is the vacuum step of a blank, which is the same stack with a layer of HfO₂, less this stack's.", "check_against_measurements": "This method missed its check: for six elements, differences between mean shifts were 0.32 V off, where 0.25 was allowed and predicting no change gives 0.44. That supports a large change's direction, and not its size. The other quantities are unchecked. No measured shift was compared for Ac.", "limits": "There is no silicon channel, gate metal or fixed charge, and the layer was put at the interface by hand. The potentials have no explicit long-range electrostatics. PET-MAD's energies favour large dipoles more than r²SCAN's do, so it probably exaggerates differences between layers. The slab's free faces can set its gap. The melt's height is fixed by an assumed volume for each oxide, which the added thickness mostly repeats.", "note": "This is one small glass. Its step scatters from glass to glass by 0.6 to 1.2 V, depending on the layer, so only the mean of many is a prediction. A state's shares are as the DFT code divides it among the atoms, and another division would give other shares.", "zero_of_the_shifts": "The blank only adds HfO₂ to HfO₂, which should shift nothing, yet its vacuum step lies 0.26 ± 0.05 V from that of the stack with no layer, for an unknown cause. So the zero of these shifts is unsure by about that much, and those from the blank were mostly more negative than the measured ones.", "threshold_shift_of_all_cells_V": {"mean": -0.705, "standard_error": 0.076, "cells": 128, "mean_from_the_stack_with_no_layer": -0.44}, "r2SCAN": {"vacuum_step_hafnia_less_silica_eV": -0.392, "slab_gap_eV": 3.875, "highest_filled_state_shares": {"Si": 0.0, "O": 0.94, "Hf": 0.02, "Ac": 0.03}, "lowest_empty_state_shares": {"Si": 0.0, "O": 0.38, "Hf": 0.61, "Ac": 0.01}, "threshold_shift_V": -1.44, "largest_force_left_eV_per_angstrom": 0.096, "dopants": {"Ac": {"effective_coordination_number": 5.91, "oxygen_bond_angstrom": 2.55, "share_of_its_oxygens_on_Si": 0.48, "share_of_its_oxygens_on_Hf": 0.62}}, "Si_O_Si_bridges": 40, "oxygens_on_one_Si": 16, "O_O_bonds": 0}, "structure_from_the_learned_potentials": {"cell_angstrom": [10.5, 10.5, 30.0], "elements": "Si O O O O Si O Si O O O O O O O O Si O O O O Si Si O Si Si Si Si O O O O O O O O O Si O O O Si Si O O O Si O Si Si Si Si O O Si O O O O O O O Si Si O O Si Si O Si O O Hf O O O Hf O O Hf O Hf Hf Hf O O O Hf Hf Hf O O O O O O O O O O O Hf O Hf Hf O O O Hf Hf O Hf O Hf O O O O O Hf Hf O O O O O Hf O O O O Hf Hf O Hf O O O O O O O Hf Hf O O Ac O O O O O O O O Ac Ac Ac Ac O O Ac Ac Ac", "tags": "11111001100110100000000001110111011111111100100110011011011010110000000121211111112121121212121212212222112111111121222221222111221221112222122211111111111111111111", "positions_angstrom": [[1.79, 7.932, 12.68], [5.667, 3.496, 10.84], [0.406, 8.17, 11.857], [3.934, 5.431, 10.17], [1.718, 10.444, 10.082], [8.188, 0.898, 6.921], [1.486, 5.811, 5.272], [2.776, 0.047, 11.288], [9.504, 3.775, 11.014], [5.612, 6.841, 7.269], [10.018, 4.666, 8.532], [8.594, 1.356, 11.664], [2.273, 0.639, 19.238], [2.063, 1.444, 7.892], [8.955, 8.999, 10.309], [3.98, 1.221, 5.944], [5.26, 0.381, 6.515], [0.76, 6.857, 7.588], [5.217, 0.581, 8.115], [10.128, 4.132, 6.025], [8.543, 2.496, 7.248], [6.962, 6.324, 8.068], [1.515, 7.2, 6.182], [6.756, 0.891, 6.109], [4.861, 9.972, 9.223], [2.541, 5.433, 10.99], [9.839, 2.188, 11.062], [5.698, 10.346, 15.053], [9.312, 0.175, 5.947], [2.918, 1.437, 12.096], [5.705, 5.918, 11.957], [6.751, 6.69, 14.155], [3.102, 7.544, 6.395], [2.593, 6.633, 12.089], [4.254, 10.474, 10.611], [1.552, 7.845, 14.251], [6.313, 9.401, 9.886], [3.034, 0.97, 17.862], [2.699, 9.264, 12.274], [10.4, 1.632, 9.605], [6.463, 5.622, 9.431], [6.434, 5.34, 13.369], [1.259, 4.335, 5.986], [4.125, 8.691, 8.53], [1.409, 5.786, 9.905], [7.865, 5.227, 7.202], [2.407, 1.551, 6.262], [8.953, 6.43, 11.176], [9.207, 5.026, 12.015], [0.943, 5.465, 8.409], [9.067, 4.085, 7.281], [7.8, 9.147, 9.196], [8.482, 8.514, 12.779], [0.387, 9.993, 7.812], [9.341, 7.978, 11.517], [6.649, 10.104, 16.402], [1.448, 0.438, 5.566], [4.794, 9.061, 14.702], [2.245, 3.968, 11.602], [7.754, 7.709, 8.5], [0.48, 2.036, 12.278], [8.077, 10.421, 8.266], [5.455, 5.025, 10.544], [1.979, 2.706, 12.588], [0.643, 8.482, 5.629], [5.111, 9.277, 6.19], [0.287, 9.986, 6.188], [4.492, 8.036, 7.073], [2.027, 2.975, 5.528], [0.948, 0.635, 8.813], [1.867, 4.512, 7.489], [4.139, 2.098, 18.376], [8.422, 9.683, 23.189], [6.704, 10.445, 13.737], [4.541, 9.676, 24.675], [8.224, 5.031, 16.076], [0.192, 1.442, 17.831], [8.276, 2.789, 21.072], [9.85, 3.304, 17.714], [4.173, 7.92, 20.19], [0.751, 6.796, 16.909], [7.416, 0.991, 20.42], [0.587, 0.922, 24.286], [5.828, 1.065, 17.623], [7.307, 0.934, 22.906], [10.302, 9.986, 18.256], [8.109, 2.358, 14.452], [5.839, 0.929, 24.3], [1.027, 6.537, 18.817], [3.179, 6.167, 23.195], [3.424, 9.701, 21.06], [1.732, 9.669, 24.713], [6.402, 2.91, 17.011], [4.541, 6.171, 24.677], [6.11, 7.576, 20.339], [1.734, 6.167, 24.714], [5.123, 4.814, 19.634], [6.987, 6.183, 24.727], [1.736, 2.668, 24.713], [8.345, 9.732, 20.971], [4.591, 4.427, 22.712], [0.59, 7.92, 24.29], [4.588, 0.924, 22.714], [0.588, 4.42, 24.289], [4.142, 1.089, 20.568], [3.206, 6.292, 20.994], [4.544, 2.679, 24.669], [10.319, 1.798, 19.777], [8.248, 3.1, 16.285], [3.153, 4.549, 20.05], [8.088, 5.938, 21.115], [9.668, 3.69, 19.759], [10.087, 7.556, 19.81], [6.686, 4.307, 20.76], [9.834, 0.934, 22.702], [0.777, 4.801, 19.973], [9.839, 7.928, 22.707], [4.592, 7.919, 22.717], [9.792, 9.683, 24.66], [5.838, 4.429, 24.302], [8.425, 6.183, 23.195], [7.895, 8.017, 18.248], [7.31, 7.931, 22.909], [6.987, 2.68, 24.722], [6.984, 9.681, 24.719], [9.396, 1.086, 16.325], [8.065, 7.771, 20.297], [7.779, 0.938, 18.449], [2.061, 0.919, 22.898], [9.793, 6.178, 24.668], [1.969, 1.655, 16.864], [8.423, 2.684, 23.191], [3.177, 9.67, 23.196], [9.113, 8.952, 15.561], [8.576, 9.641, 17.28], [2.656, 5.18, 18.286], [9.836, 4.431, 22.706], [2.065, 7.918, 22.905], [7.309, 4.436, 22.911], [2.061, 4.419, 22.9], [3.102, 2.73, 21.016], [9.795, 2.679, 24.662], [5.84, 7.927, 24.304], [3.177, 2.671, 23.191], [10.258, 5.314, 13.162], [5.877, 2.338, 20.752], [9.281, 0.297, 13.927], [3.988, 10.33, 17.276], [2.299, 3.058, 14.09], [5.676, 0.144, 19.573], [5.082, 1.31, 15.357], [7.757, 4.602, 12.716], [4.62, 7.655, 18.261], [2.198, 8.085, 19.184], [7.808, 4.393, 19.113], [3.83, 3.637, 15.786], [6.407, 2.246, 12.64], [3.146, 7.87, 16.409], [0.701, 9.664, 20.526], [5.558, 4.15, 13.998], [4.412, 5.886, 16.052], [6.262, 6.044, 17.602], [9.739, 6.662, 15.065], [5.994, 8.367, 12.635]]}, "structure_after_r2SCAN": {"cell_angstrom": [10.5, 10.5, 30.0], "elements": "Si O O O O Si O Si O O O O O O O O Si O O O O Si Si O Si Si Si Si O O O O O O O O O Si O O O Si Si O O O Si O Si Si Si Si O O Si O O O O O O O Si Si O O Si Si O Si O O Hf O O O Hf O O Hf O Hf Hf Hf O O O Hf Hf Hf O O O O O O O O O O O Hf O Hf Hf O O O Hf Hf O Hf O Hf O O O O O Hf Hf O O O O O Hf O O O O Hf Hf O Hf O O O O O O O Hf Hf O O Ac O O O O O O O O Ac Ac Ac Ac O O Ac Ac Ac", "tags": "11111001100110100000000001110111011111111100100110011011011010110000000121211111112121121212121212212222112111111121222221222111221221112222122211111111111111111111", "positions_angstrom": [[1.767, 7.846, 12.526], [5.728, 3.4, 10.747], [0.489, 8.027, 11.54], [3.948, 5.33, 10.121], [1.724, 10.457, 10.066], [8.188, 0.898, 6.921], [1.486, 5.811, 5.272], [2.78, 0.011, 11.279], [9.396, 3.692, 10.882], [5.612, 6.841, 7.269], [10.018, 4.666, 8.532], [8.566, 1.243, 11.592], [2.211, 0.282, 19.059], [2.063, 1.444, 7.892], [8.912, 8.979, 10.331], [3.98, 1.221, 5.944], [5.26, 0.381, 6.515], [0.76, 6.857, 7.588], [5.217, 0.581, 8.115], [10.128, 4.132, 6.025], [8.543, 2.496, 7.248], [6.962, 6.324, 8.068], [1.515, 7.2, 6.182], [6.756, 0.891, 6.109], [4.861, 9.972, 9.223], [2.57, 5.343, 10.965], [9.766, 2.121, 10.995], [5.677, 10.2, 14.903], [9.312, 0.175, 5.947], [2.859, 1.349, 12.169], [5.698, 5.81, 11.925], [6.778, 6.573, 14.127], [3.102, 7.544, 6.395], [2.635, 6.531, 12.075], [4.258, 10.507, 10.594], [1.406, 7.863, 14.069], [6.302, 9.382, 9.854], [2.932, 0.692, 17.676], [2.715, 9.159, 12.148], [10.356, 1.605, 9.531], [6.453, 5.608, 9.408], [6.43, 5.231, 13.339], [1.259, 4.335, 5.986], [4.125, 8.691, 8.53], [1.436, 5.741, 9.892], [7.865, 5.227, 7.202], [2.407, 1.551, 6.262], [8.891, 6.364, 11.007], [9.172, 4.966, 11.868], [0.943, 5.465, 8.409], [9.067, 4.085, 7.281], [7.8, 9.147, 9.196], [8.664, 8.315, 12.793], [0.387, 9.993, 7.812], [9.391, 7.864, 11.431], [6.577, 9.932, 16.278], [1.448, 0.438, 5.566], [4.782, 8.931, 14.48], [2.279, 3.864, 11.537], [7.754, 7.709, 8.5], [0.433, 1.996, 12.168], [8.077, 10.421, 8.266], [5.473, 4.93, 10.511], [1.904, 2.654, 12.553], [0.643, 8.482, 5.629], [5.111, 9.277, 6.19], [0.287, 9.986, 6.188], [4.492, 8.036, 7.073], [2.027, 2.975, 5.528], [0.948, 0.635, 8.813], [1.867, 4.512, 7.489], [4.012, 1.822, 18.233], [8.361, 9.29, 22.996], [6.76, 10.316, 13.654], [4.48, 9.283, 24.482], [8.196, 4.869, 16.044], [0.12, 1.263, 17.826], [8.153, 2.426, 20.909], [9.819, 3.138, 17.717], [4.135, 7.516, 20.019], [0.784, 6.56, 16.683], [7.275, 0.639, 20.297], [0.526, 0.528, 24.093], [5.744, 0.899, 17.469], [7.246, 0.541, 22.713], [10.165, 9.807, 18.236], [8.161, 2.274, 14.427], [5.778, 0.536, 24.106], [0.973, 6.164, 18.572], [3.118, 5.774, 23.002], [3.357, 9.303, 20.889], [1.671, 9.276, 24.52], [6.321, 2.725, 16.894], [4.48, 5.777, 24.484], [6.064, 6.815, 20.115], [1.673, 5.773, 24.52], [4.978, 4.361, 19.384], [6.926, 5.789, 24.534], [1.676, 2.274, 24.52], [8.218, 9.326, 20.797], [4.53, 4.033, 22.518], [0.528, 7.526, 24.097], [4.526, 0.531, 22.521], [0.528, 4.026, 24.096], [4.029, 0.707, 20.367], [3.205, 5.868, 20.822], [4.483, 2.285, 24.475], [10.368, 1.663, 19.761], [8.216, 2.951, 16.293], [3.03, 4.137, 19.842], [8.198, 5.508, 20.934], [9.596, 3.499, 19.773], [9.967, 7.146, 19.531], [6.546, 3.992, 20.538], [9.773, 0.54, 22.509], [0.776, 4.538, 19.886], [9.778, 7.534, 22.513], [4.531, 7.525, 22.524], [9.731, 9.289, 24.467], [5.777, 4.036, 24.108], [8.364, 5.789, 23.002], [7.767, 7.824, 18.124], [7.248, 7.537, 22.716], [6.926, 2.287, 24.528], [6.923, 9.287, 24.525], [9.303, 0.93, 16.332], [8.003, 7.37, 20.101], [7.662, 0.74, 18.357], [2.0, 0.526, 22.705], [9.732, 5.784, 24.475], [1.836, 1.399, 16.733], [8.362, 2.29, 22.997], [3.116, 9.277, 23.003], [9.109, 8.831, 15.516], [8.472, 9.472, 17.198], [2.532, 4.683, 18.035], [9.775, 4.037, 22.512], [2.004, 7.524, 22.712], [7.248, 4.043, 22.718], [2.0, 4.025, 22.707], [3.016, 2.35, 20.861], [9.734, 2.286, 24.469], [5.779, 7.533, 24.111], [3.116, 2.277, 22.998], [10.319, 5.285, 12.905], [5.759, 2.002, 20.569], [9.347, 0.208, 13.918], [3.907, 10.108, 17.045], [2.097, 3.034, 14.064], [5.581, -0.207, 19.419], [5.045, 1.154, 15.199], [7.78, 4.55, 12.674], [4.539, 7.473, 18.122], [2.12, 7.648, 19.108], [7.698, 4.067, 18.956], [3.673, 3.519, 15.771], [6.429, 2.152, 12.644], [3.082, 7.746, 16.182], [0.636, 9.246, 20.366], [5.556, 4.04, 13.945], [4.302, 5.76, 15.902], [6.186, 5.802, 17.441], [9.641, 6.535, 14.881], [6.1, 8.239, 12.524]]}, "run_times": ["melt and quench of 2 cells with the learned potential PET-MAD, 64 runs (164 atoms): 2,915 to 5,634 s each on 4 vCPUs (AMD EPYC, Intel Xeon).", "r²SCAN relaxation, 128 runs (164 atoms): 361 to 2,056 s each on 16 vCPUs (AMD EPYC, Intel Xeon).", "HSE06 single point, 4 runs (164 atoms): 862 to 1,192 s each on 16 vCPUs (AMD EPYC)."]}